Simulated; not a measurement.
{"material": "monolayer WSSe (S side down) on Ti₂CCl₂", "family": "contacts to monolayer semiconductors", "design": {"channel": "S-down-WSSe", "contact": "Ti2CCl2", "face": null}, "system": "monolayer WSSe (S side down) on Ti₂CCl₂", "channel": "WSSe (S side down)", "contact": "Ti₂CCl₂", "contact_structure": "chlorine-ended MXene", "contact_face": "(0001)", "method": "One unstrained sheet on a slab of the contact, relaxed in r²SCAN+rVV10 by our DFT code, with 0.1 eV of Gaussian smearing, from a structure that the learned potential PET-MAD had chosen and relaxed. The free sheet's HSE06 band edges, with spin–orbit shifts from r²SCAN in VASP, are placed by the electrostatic potential at the sheet's innermost atoms. The values are the cells' weighted mean.", "check_against_measurements": {"summary": "Against published spectra of 18 monolayers on clean conductors (such as those of Bruix et al.), hole barriers were 0.20 eV off (root mean square, and 0.64 at worst), and the change from one channel to another 0.13 eV off, while three monolayer transistors' electron barriers (Xing et al. and Liu et al.) were 0.16 to 0.63 eV under the calculated ones. The change from one contact to another is much less sure: in those spectra it was 0.23 eV off, no better than predicting no change (0.20), and in devices, mostly of thicker flakes that were calculated as one sheet, it was 0.34 eV off against 0.42, a gain that rests on one laboratory's series, with only 5 of 14 large calculated changes measured at half their size or more. One more measured contact gave no result, as its relaxation didn't settle. A later comparison, with one spectrum each of MoSSe, WSSe, PtTe₂, phosphorene, arsenene and PbI₂ (such as that of Sakano et al.), was worse: their hole barriers were 0.38 eV off (0.73 for phosphorene), and a change of channel 0.41 eV, against 0.73 for predicting none. Beyond those, only the dichalcogenides of Mo and W, PtSe₂, InSe and GaSe were compared. The other properties, the metallic compounds and most of the other contacts weren't.", "properties": {"electron barrier": {"bar": "missed, with an error of 0.23 eV in a change of contact in spectra, against 0.20 for predicting no change, though it met the bar in devices and, over all the spectra, for a change of channel", "least_change_taken_as_resolved": "0.45 eV"}, "hole barrier": {"bar": "missed, with an error of 0.23 eV in a change of contact in spectra, against 0.20 for predicting no change, though it met the bar in devices and, over all the spectra, for a change of channel", "least_change_taken_as_resolved": "0.45 eV"}}, "failed": {"a barrier's change between two contacts, against spectra": "an error in a change of 0.23 eV, against a bar of 0.40 and 0.20 for predicting no change, though it beat that against devices"}}, "limits": "This is an ideal, clean and static contact to an undoped sheet, unlike a metal that is evaporated straight onto one. The free sheet's edges are moved rigidly, which leaves out the contact's screening of the gap and the mixing of their states. Barriers read from transistors can be far lower. Only pure Fe, Co and Ni have spin, and no charge density wave is looked for, though a contact's free top layer can relax into one. The sheet can shift one thin slab's work function by up to about 0.3 eV.", "notes": ["its edges are moved with the potential at its middle, so once carriers enter a band that lies on one side, the barriers can be off by about 0.3 eV"], "definitions": "The electron barrier is the sheet's conduction edge less the Fermi level, and the hole barrier the Fermi level less its valence edge. The spacing is between the two facing planes of atoms. The work of separation parts the two without letting either relax.", "free_sheet": {"structure": "Janus 2H", "lattice_A": [3.233, 3.233], "ionisation_energy_eV": 5.964, "electron_affinity_eV": 4.034}, "values": {"electron_barrier_eV": 0.733, "hole_barrier_eV": 1.197, "work_function_of_slab_underside_eV": 4.622, "vacuum_level_change_on_adding_sheet_eV": -0.562, "rigid_work_of_separation_J_per_m2": 0.307, "spacing_between_outer_planes_A": 3.168}, "cells": [{"contact_thickness": "2 layers", "contact_strains": [0.0056, 0.0056], "area_A2": 9.05, "weight": 0.858, "values": {"electron_barrier_eV": 0.774, "hole_barrier_eV": 1.156, "work_function_of_slab_underside_eV": 4.656, "vacuum_level_change_on_adding_sheet_eV": -0.554, "rigid_work_of_separation_J_per_m2": 0.311, "spacing_between_outer_planes_A": 3.138}, "largest_force_eV_per_A": 0.013, "structure_from_learned_potential": {"cell_A": [[3.233, 0.0, 0.0], [-1.616, 2.8, 0.0], [0.0, 0.0, 34.73]], "symbols": ["W", "S", "Se", "Cl", "Ti", "C", "Ti", "Cl", "Cl", "Ti", "C", "Ti", "Cl"], "positions_A": [[1.609, -0.938, 26.033], [1.611, 0.927, 24.505], [1.609, 0.928, 27.73], [-0.001, 0.001, 21.259], [1.617, 0.934, 19.601], [-0.001, 1.865, 18.496], [-0.001, 0.001, 17.388], [1.616, 0.933, 15.732], [0.0, 0.0, 12.534], [1.616, 0.933, 10.874], [0.0, 1.867, 9.769], [0.0, 0.0, 8.659], [1.616, 0.933, 7.0]]}, "structure_after_dft": {"cell_A": [[3.233, 0.0, 0.0], [-1.616, 2.8, 0.0], [0.0, 0.0, 34.73]], "symbols": ["W", "S", "Se", "Cl", "Ti", "C", "Ti", "Cl", "Cl", "Ti", "C", "Ti", "Cl"], "positions_A": [[1.615, -0.934, 25.899], [1.615, 0.932, 24.37], [1.615, 0.932, 27.597], [-0.0, 0.0, 21.231], [1.616, 0.933, 19.564], [0.0, 1.867, 18.481], [0.0, 0.0, 17.4], [1.616, 0.933, 15.731], [0.0, 0.0, 12.617], [1.616, 0.933, 10.948], [0.0, 1.867, 9.866], [0.0, 0.0, 8.785], [1.616, 0.933, 7.115]]}}, {"contact_thickness": "2 layers", "contact_strains": [-0.0338, -0.0338], "area_A2": 108.62, "weight": 0.142, "values": {"electron_barrier_eV": 0.485, "hole_barrier_eV": 1.445, "work_function_of_slab_underside_eV": 4.418, "vacuum_level_change_on_adding_sheet_eV": -0.606, "rigid_work_of_separation_J_per_m2": 0.282, "spacing_between_outer_planes_A": 3.348}, "largest_force_eV_per_A": 0.009, "structure_from_learned_potential": {"cell_A": [[0.0, 11.199, 0.0], [-9.699, -5.6, 0.0], [0.0, 0.0, 35.168]], "symbols": ["W", "S", "Se", "W", "S", "Se", "W", "S", "Se", "W", "S", "Se", "W", "S", "Se", "W", "S", "Se", "W", "S", "Se", "W", "S", "Se", "W", "S", "Se", "W", "S", "Se", "W", "S", "Se", "W", "S", "Se", "Cl", "Cl", "Cl", "Cl", "Cl", "Cl", "Cl", "Cl", "Cl", "Cl", "Cl", "Cl", "Cl", "Ti", "Ti", "Ti", "Ti", "Ti", "Ti", "Ti", "Ti", "Ti", "Ti", "Ti", "Ti", "Ti", "C", "C", "C", "C", "C", "C", "C", "C", "C", "C", "C", "C", "C", "Ti", "Ti", "Ti", "Ti", "Ti", "Ti", "Ti", "Ti", "Ti", "Ti", "Ti", "Ti", "Ti", "Cl", "Cl", "Cl", "Cl", "Cl", "Cl", "Cl", "Cl", "Cl", "Cl", "Cl", "Cl", "Cl", "Cl", "Cl", "Cl", "Cl", "Cl", "Cl", "Cl", "Cl", "Cl", "Cl", "Cl", "Cl", "Cl", "Ti", "Ti", "Ti", "Ti", "Ti", "Ti", "Ti", "Ti", "Ti", "Ti", "Ti", "Ti", "Ti", "C", "C", "C", "C", "C", "C", "C", "C", "C", "C", "C", "C", "C", "Ti", "Ti", "Ti", "Ti", "Ti", "Ti", "Ti", "Ti", "Ti", "Ti", "Ti", "Ti", "Ti", "Cl", "Cl", "Cl", "Cl", "Cl", "Cl", "Cl", "Cl", "Cl", "Cl", "Cl", "Cl", "Cl"], "positions_A": [[-11.888, 2.81, 26.469], [-11.887, 4.677, 24.94], [-11.888, 4.676, 28.166], [-8.658, 2.807, 26.469], [-8.652, 4.672, 24.94], [-8.655, 4.674, 28.166], [-10.272, 5.607, 26.469], [-10.269, 7.469, 24.94], [-10.274, 7.473, 28.165], [-11.889, 8.406, 26.466], [-11.886, 10.272, 24.937], [-11.889, 10.273, 28.164], [-7.037, 5.606, 26.47], [-7.033, 7.472, 24.947], [-7.038, 7.472, 28.168], [-8.656, 8.404, 26.471], [-8.657, 10.268, 24.945], [-8.659, 10.273, 28.167], [-10.274, 11.206, 26.468], [-10.272, 13.073, 24.939], [-10.273, 13.074, 28.165], [-3.805, 5.608, 26.466], [-3.801, 7.479, 24.942], [-3.804, 7.474, 28.166], [-5.421, 8.408, 26.473], [-5.425, 10.276, 24.948], [-5.423, 10.276, 28.168], [-7.043, 11.207, 26.472], [-7.043, 13.072, 24.941], [-7.04, 13.075, 28.166], [-3.807, 11.21, 26.47], [-3.808, 13.074, 24.938], [-3.807, 13.076, 28.164], [-5.425, 14.008, 26.467], [-5.419, 15.874, 24.938], [-5.42, 15.873, 28.164], [-0.006, 0.001, 21.554], [-0.747, 3.022, 21.55], [-2.984, 0.856, 21.552], [-5.223, -1.3, 21.536], [-7.468, -3.442, 21.538], [-1.494, 6.03, 21.553], [-3.734, 3.874, 21.552], [-5.964, 1.719, 21.548], [-8.202, -0.427, 21.54], [-2.242, 9.037, 21.551], [-4.487, 6.886, 21.545], [-6.722, 4.738, 21.551], [-8.952, 2.584, 21.552], [-7.962, 6.03, 19.855], [-8.706, -2.15, 19.851], [-1.244, 1.294, 19.858], [-3.48, -0.863, 19.854], [-5.723, -3.017, 19.849], [-9.452, 0.865, 19.856], [-1.991, 4.31, 19.857], [-4.227, 2.153, 19.856], [-6.465, 0.001, 19.85], [-0.499, 9.477, 19.859], [-2.738, 7.322, 19.856], [-4.978, 5.167, 19.856], [-7.213, 3.015, 19.857], [-9.203, -3.875, 18.715], [-0.251, 4.742, 18.715], [-2.486, 2.586, 18.718], [-4.722, 0.431, 18.714], [-6.964, -1.722, 18.711], [-0.996, 7.755, 18.717], [-3.235, 5.599, 18.717], [-5.471, 3.444, 18.717], [-7.71, 1.294, 18.715], [-1.739, -0.43, 18.717], [-3.979, 8.614, 18.714], [-6.22, 6.459, 18.714], [-8.457, 4.307, 18.717], [-0.001, 0.002, 17.577], [-0.748, 3.019, 17.576], [-2.983, 0.864, 17.577], [-5.222, -1.29, 17.574], [-7.463, -3.444, 17.574], [-1.494, 6.034, 17.577], [-3.731, 3.878, 17.577], [-5.968, 1.725, 17.576], [-8.209, -0.427, 17.575], [-2.238, 9.048, 17.576], [-4.478, 6.892, 17.576], [-6.716, 4.738, 17.576], [-8.954, 2.587, 17.577], [-7.958, 6.03, 15.883], [-8.704, -2.154, 15.883], [-1.244, 1.292, 15.883], [-3.482, -0.862, 15.883], [-5.72, -3.015, 15.883], [-9.45, 0.862, 15.883], [-1.99, 4.308, 15.883], [-4.228, 2.154, 15.883], [-6.466, 0.0, 15.883], [-0.497, 9.476, 15.883], [-2.736, 7.323, 15.883], [-4.974, 5.169, 15.883], [-7.212, 3.015, 15.883], [0.0, 0.0, 12.67], [-0.746, 3.015, 12.67], [-2.984, 0.862, 12.67], [-5.222, -1.292, 12.67], [-7.461, -3.446, 12.67], [-1.492, 6.03, 12.67], [-3.73, 3.877, 12.67], [-5.969, 1.723, 12.67], [-8.207, -0.431, 12.67], [-2.238, 9.046, 12.67], [-4.476, 6.892, 12.67], [-6.715, 4.738, 12.67], [-8.953, 2.584, 12.67], [-7.958, 6.03, 10.974], [-8.704, -2.154, 10.974], [-1.244, 1.292, 10.974], [-3.482, -0.862, 10.974], [-5.72, -3.015, 10.974], [-9.45, 0.862, 10.974], [-1.99, 4.308, 10.974], [-4.228, 2.154, 10.974], [-6.466, 0.0, 10.974], [-0.497, 9.476, 10.974], [-2.736, 7.323, 10.974], [-4.974, 5.169, 10.974], [-7.212, 3.015, 10.974], [-9.202, -3.877, 9.835], [-0.249, 4.738, 9.835], [-2.487, 2.584, 9.835], [-4.725, 0.431, 9.835], [-6.963, -1.723, 9.835], [-0.995, 7.753, 9.835], [-3.233, 5.6, 9.835], [-5.471, 3.446, 9.835], [-7.709, 1.292, 9.835], [-1.741, -0.431, 9.835], [-3.979, 8.615, 9.835], [-6.217, 6.461, 9.835], [-8.456, 4.308, 9.835], [0.0, 0.0, 8.696], [-0.746, 3.015, 8.696], [-2.984, 0.862, 8.696], [-5.222, -1.292, 8.696], [-7.461, -3.446, 8.696], [-1.492, 6.03, 8.696], [-3.73, 3.877, 8.696], [-5.969, 1.723, 8.696], [-8.207, -0.431, 8.696], [-2.238, 9.046, 8.696], [-4.476, 6.892, 8.696], [-6.715, 4.738, 8.696], [-8.953, 2.584, 8.696], [-7.958, 6.03, 7.0], [-8.704, -2.154, 7.0], [-1.244, 1.292, 7.0], [-3.482, -0.862, 7.0], [-5.72, -3.015, 7.0], [-9.45, 0.862, 7.0], [-1.99, 4.308, 7.0], [-4.228, 2.154, 7.0], [-6.466, 0.0, 7.0], [-0.497, 9.476, 7.0], [-2.736, 7.323, 7.0], [-4.974, 5.169, 7.0], [-7.212, 3.015, 7.0]]}, "structure_after_dft": {"cell_A": [[0.0, 11.199, 0.0], [-9.699, -5.6, 0.0], [0.0, 0.0, 35.168]], "symbols": ["W", "S", "Se", "W", "S", "Se", "W", "S", "Se", "W", "S", "Se", "W", "S", "Se", "W", "S", "Se", "W", "S", "Se", "W", "S", "Se", "W", "S", "Se", "W", "S", "Se", "W", "S", "Se", "W", "S", "Se", "Cl", "Cl", "Cl", "Cl", "Cl", "Cl", "Cl", "Cl", "Cl", "Cl", "Cl", "Cl", "Cl", "Ti", "Ti", "Ti", "Ti", "Ti", "Ti", "Ti", "Ti", "Ti", "Ti", "Ti", "Ti", "Ti", "C", "C", "C", "C", "C", "C", "C", "C", "C", "C", "C", "C", "C", "Ti", "Ti", "Ti", "Ti", "Ti", "Ti", "Ti", "Ti", "Ti", "Ti", "Ti", "Ti", "Ti", "Cl", "Cl", "Cl", "Cl", "Cl", "Cl", "Cl", "Cl", "Cl", "Cl", "Cl", "Cl", "Cl", "Cl", "Cl", "Cl", "Cl", "Cl", "Cl", "Cl", "Cl", "Cl", "Cl", "Cl", "Cl", "Cl", "Ti", "Ti", "Ti", "Ti", "Ti", "Ti", "Ti", "Ti", "Ti", "Ti", "Ti", "Ti", "Ti", "C", "C", "C", "C", "C", "C", "C", "C", "C", "C", "C", "C", "C", "Ti", "Ti", "Ti", "Ti", "Ti", "Ti", "Ti", "Ti", "Ti", "Ti", "Ti", "Ti", "Ti", "Cl", "Cl", "Cl", "Cl", "Cl", "Cl", "Cl", "Cl", "Cl", "Cl", "Cl", "Cl", "Cl"], "positions_A": [[-11.884, 2.813, 26.366], [-11.885, 4.681, 24.834], [-11.885, 4.679, 28.064], [-8.655, 2.81, 26.365], [-8.65, 4.675, 24.834], [-8.652, 4.676, 28.064], [-10.268, 5.609, 26.365], [-10.266, 7.472, 24.834], [-10.271, 7.475, 28.062], [-11.886, 8.409, 26.361], [-11.885, 10.276, 24.83], [-11.887, 10.275, 28.06], [-7.034, 5.608, 26.366], [-7.031, 7.475, 24.844], [-7.035, 7.474, 28.066], [-8.653, 8.407, 26.368], [-8.655, 10.271, 24.841], [-8.656, 10.275, 28.066], [-10.271, 11.209, 26.364], [-10.271, 13.077, 24.833], [-10.27, 13.076, 28.063], [-3.802, 5.611, 26.362], [-3.8, 7.483, 24.838], [-3.8, 7.476, 28.064], [-5.418, 8.411, 26.37], [-5.423, 10.28, 24.844], [-5.42, 10.279, 28.067], [-7.04, 11.21, 26.37], [-7.043, 13.075, 24.836], [-7.037, 13.078, 28.064], [-3.803, 11.213, 26.366], [-3.806, 13.078, 24.831], [-3.804, 13.079, 28.06], [-5.421, 14.01, 26.362], [-5.418, 15.877, 24.832], [-5.417, 15.876, 28.061], [-0.003, 0.004, 21.494], [-0.746, 3.023, 21.489], [-2.981, 0.858, 21.492], [-5.22, -1.298, 21.474], [-7.466, -3.441, 21.476], [-1.492, 6.032, 21.494], [-3.731, 3.876, 21.496], [-5.961, 1.721, 21.488], [-8.2, -0.425, 21.479], [-2.24, 9.039, 21.492], [-4.484, 6.887, 21.484], [-6.719, 4.74, 21.492], [-8.949, 2.586, 21.496], [-7.96, 6.03, 19.788], [-8.705, -2.151, 19.784], [-1.243, 1.293, 19.79], [-3.479, -0.863, 19.787], [-5.721, -3.016, 19.782], [-9.45, 0.864, 19.789], [-1.99, 4.309, 19.79], [-4.226, 2.153, 19.79], [-6.464, 0.001, 19.783], [-0.497, 9.476, 19.792], [-2.736, 7.322, 19.789], [-4.975, 5.167, 19.789], [-7.212, 3.015, 19.79], [-9.202, -3.876, 18.674], [-0.25, 4.741, 18.675], [-2.486, 2.585, 18.677], [-4.722, 0.431, 18.674], [-6.963, -1.722, 18.671], [-0.995, 7.754, 18.677], [-3.234, 5.599, 18.676], [-5.471, 3.445, 18.676], [-7.709, 1.293, 18.675], [-1.739, -0.43, 18.676], [-3.978, 8.614, 18.673], [-6.218, 6.459, 18.673], [-8.456, 4.307, 18.677], [0.0, -0.0, 17.563], [-0.747, 3.016, 17.562], [-2.983, 0.862, 17.563], [-5.221, -1.292, 17.56], [-7.462, -3.446, 17.561], [-1.493, 6.031, 17.563], [-3.73, 3.876, 17.564], [-5.968, 1.723, 17.562], [-8.207, -0.429, 17.561], [-2.237, 9.046, 17.563], [-4.476, 6.891, 17.562], [-6.715, 4.737, 17.563], [-8.953, 2.585, 17.563], [-7.958, 6.03, 15.862], [-8.704, -2.154, 15.862], [-1.244, 1.292, 15.862], [-3.482, -0.862, 15.862], [-5.72, -3.015, 15.862], [-9.45, 0.862, 15.862], [-1.99, 4.308, 15.862], [-4.228, 2.154, 15.862], [-6.466, 0.0, 15.862], [-0.497, 9.476, 15.862], [-2.736, 7.323, 15.862], [-4.974, 5.169, 15.862], [-7.212, 3.015, 15.862], [0.0, 0.0, 12.746], [-0.746, 3.015, 12.746], [-2.984, 0.862, 12.746], [-5.222, -1.292, 12.746], [-7.461, -3.446, 12.746], [-1.492, 6.03, 12.746], [-3.73, 3.877, 12.746], [-5.969, 1.723, 12.746], [-8.207, -0.431, 12.746], [-2.238, 9.046, 12.746], [-4.476, 6.892, 12.746], [-6.715, 4.738, 12.746], [-8.953, 2.584, 12.746], [-7.958, 6.03, 11.046], [-8.704, -2.154, 11.046], [-1.244, 1.292, 11.046], [-3.482, -0.862, 11.046], [-5.72, -3.015, 11.046], [-9.45, 0.862, 11.046], [-1.99, 4.308, 11.046], [-4.228, 2.154, 11.046], [-6.466, 0.0, 11.046], [-0.497, 9.476, 11.046], [-2.736, 7.323, 11.046], [-4.974, 5.169, 11.046], [-7.212, 3.015, 11.046], [-9.202, -3.877, 9.933], [-0.249, 4.738, 9.933], [-2.487, 2.584, 9.933], [-4.725, 0.431, 9.933], [-6.963, -1.723, 9.933], [-0.995, 7.753, 9.933], [-3.233, 5.6, 9.933], [-5.471, 3.446, 9.933], [-7.709, 1.292, 9.933], [-1.741, -0.431, 9.933], [-3.979, 8.615, 9.933], [-6.217, 6.461, 9.933], [-8.456, 4.308, 9.933], [0.0, 0.0, 8.821], [-0.746, 3.015, 8.821], [-2.984, 0.862, 8.821], [-5.222, -1.292, 8.821], [-7.461, -3.446, 8.821], [-1.492, 6.03, 8.821], [-3.73, 3.877, 8.821], [-5.969, 1.723, 8.821], [-8.207, -0.431, 8.821], [-2.238, 9.046, 8.821], [-4.476, 6.892, 8.821], [-6.715, 4.738, 8.821], [-8.953, 2.584, 8.821], [-7.958, 6.03, 7.119], [-8.704, -2.154, 7.119], [-1.244, 1.292, 7.119], [-3.482, -0.862, 7.119], [-5.72, -3.015, 7.119], [-9.45, 0.862, 7.119], [-1.99, 4.308, 7.119], [-4.228, 2.154, 7.119], [-6.466, 0.0, 7.119], [-0.497, 9.476, 7.119], [-2.736, 7.323, 7.119], [-4.974, 5.169, 7.119], [-7.212, 3.015, 7.119]]}}], "notes_on_the_results": {"notes": ["the sheet is polar, so its ionisation energy and affinity are those of the side that faces the contact; on the free sheet's far side the vacuum level differs from that side's by −0.71 eV, in r²SCAN"]}, "run_times": ["starting structure from the learned potential PET-MAD, 2 runs (13 to 166 atoms): 17 to 58 s each on 16 vCPUs (AMD EPYC).", "r²SCAN+rVV10 relaxation in our DFT code (13 atoms): 37 s on 16 vCPUs (AMD EPYC).", "r²SCAN+rVV10 single point in our DFT code (13 atoms): 72 s on 16 vCPUs (Intel Xeon).", "r²SCAN+rVV10 single points on the whole and its two parts in our DFT code (13 atoms): 66 s on 16 vCPUs (Intel Xeon).", "r²SCAN+rVV10 relaxation in our DFT code (166 atoms): 854 s on 60 vCPUs (AMD EPYC).", "r²SCAN+rVV10 single point in our DFT code (166 atoms): 301 s on 60 vCPUs (AMD EPYC).", "r²SCAN+rVV10 single points on the whole and its two parts in our DFT code (166 atoms): 207 s on 60 vCPUs (AMD EPYC)."]}